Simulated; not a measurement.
{"formula": "Pd8AuSe2", "space_group": "Cm", "property": "Mössbauer parameters", "of": {"nucleus": "197Au"}, "method": {"name": "r²SCAN", "program": "dft", "known_error": "Those of linear gold(I) were 11 to 38% too small, and those of square-planar gold(III) up to 1.9 mm/s off, most of all where the measured one is near zero."}, "notes": ["Spin–orbit coupling is left out, which can move the gradients at and beside Au. In our tests it moved some heavy elements' by next to nothing, and Bi's in Bi₂Se₃ by over half."], "structure": {"cell": {"a": 6.934, "b": 12.521, "c": 4.837, "beta": 122.53}, "sites": [["Pd", "2a", 0, 0, 0], ["Pd", "2a", 0.2316, 0, 0.6986], ["Pd", "4b", 0.1082, 0.3842, 0.7386], ["Pd", "4b", 0.3994, 0.1982, 0.0613], ["Pd", "4b", 0.4292, 0.3257, 0.5753], ["Au", "2a", 0.6605, 0, 0.2782], ["Se", "4b", 0.1932, 0.1594, 0.3556]], "relaxed_in": "r²SCAN", "starting_structure": "a calculated one from the Alexandria database"}, "values": {"sites": {"Au": {"isomer_shift_mm_per_s": null, "quadrupole_splitting_mm_per_s": 1.14, "Vzz_1e21_V_per_m2": 10.7, "asymmetry": 0.21, "Vzz_axis": "at 70° to its shortest bond (to Pd)"}}}, "ground_state": {"method": "r²SCAN", "program": "dft", "energy_above_hull_meV_per_atom": 53, "magnetic_order": "none"}, "notes_on_the_results": {"notes": ["The parameters are for atoms at rest. Velocities are for the γ ray of 77.3 keV. The splitting has the sign of eQVzz, for the ground level's tabulated quadrupole moment Q of +547 mb (Stone, IAEA, INDC(NDS)-0833, 2021).", "At Au the isomer shift comes out as +0.76 mm/s.", "By Löwdin's projections in the DFT code, Au's d orbitals hold 9.76 electrons, and dxy + dx²−y² − (dxz + dyz)/2 − dz² is −0.03, with z along the axis of Vzz. These counts move charge from anions to cations, so they compare only between sites with like neighbours, and to about 0.03 electron. A positive imbalance makes Vzz more positive, but uneven p orbitals, which aren't counted, often outweigh it.", "The isomer shift is against a source in Pt, from the density at the nucleus by a straight line that is fitted to the measured shifts of 12 sites. It misses those by nearly a fifth of their range, so the shift isn't given as a value."]}, "run_times": {"this_property": ["r²SCAN single point with electric field gradients (11 atoms, 1,134 k-points): 61 s on 16 vCPUs (Intel Xeon).", "r²SCAN single point with electric field gradients on a coarser k-mesh as a check (11 atoms, 480 k-points): 4.1 min on 4 vCPUs (Intel Xeon).", "r²SCAN single point (11 atoms, 480 k-points): 51 s on 16 vCPUs (Intel Xeon).", "Together these used 46 vCPU-minutes."]}}